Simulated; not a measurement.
{"formula": "Sc3Zn7Ga4", "space_group": "C2/m", "property": "orbital make-up of the electronic states", "method": {"name": "r²SCAN, with Löwdin's projections of the states", "program": "our DFT code", "known_error": "In our tests on 61 crystals, our DFT code and VASP agreed within 0.05 eV on a centre and 1 point on a share nine times in ten, but another choice of orbitals often changes a share by 10 to 60% of itself, and typically moves a centre by 0.1 eV, or by 0.3 for an early metal's d and 0.7 for a metal's p."}, "notes": ["Our DFT code projects the states on free atoms' orbitals, made orthogonal by Löwdin's method, and our own script averages over energy, so counts and shares are approximate.", "A shell's centre is the mean energy of the middle 80% of its filled states, over all its element's atoms, and its marks are the means around their 10% and 90% points. Its count includes its share of the bonds, so a formally empty shell has one too.", "In our tests against measurement (in arXiv:1505.05245 and arXiv:2007.11150), r²SCAN put the d states of Zn and Cd 1.6 to 3.2 eV too high.", "Energies are from the Fermi level, and states are counted down to −17 eV. A shell may have gaps between its marks, so its centre is a mean and needn't be a level. Weight in a distant band can pull a mark far out, and the centre too.", "Densities of states are of both spins, and are converged to about 5%, except beside narrow peaks and in dips. Those at the Fermi level are averaged over about 0.1 eV, so beside a steep edge they take in its tail.", "The rest of the states lies in shells that aren't named, such as most elements' outer s, or in no orbital, as between the atoms. Most metals' empty p shells aren't projected on, so their neighbours' counts and shares take in part of that weight.", "The d shell of Sc is wide enough to take in part of the neighbours' states, so its weight in the filled states and at the Fermi level can be too high."], "values": {"filled_shells": {"Sc 3d": {"electrons_per_atom": 2.1, "centre_eV": -1.93, "lower_mark_eV": -6.2, "upper_mark_eV": -0.3}, "Zn 3d": {"electrons_per_atom": 9.9, "centre_eV": -7.84, "lower_mark_eV": -8.3, "upper_mark_eV": -7.4}, "Ga 4s": {"electrons_per_atom": 1.4, "centre_eV": -7.02, "lower_mark_eV": -9.7, "upper_mark_eV": -2.9}, "Ga 4p": {"electrons_per_atom": 3.2, "centre_eV": -3.17, "lower_mark_eV": -7.5, "upper_mark_eV": -0.9}}, "states_at_the_fermi_level_per_eV_per_atom": 0.3, "mean_states_per_eV_per_atom_in_ranges_from_the_fermi_level": {"−1.5 to 0 eV": 0.39, "−0.3 to 0 eV": 0.3, "0 to 0.3 eV": 0.33, "0 to 1.5 eV": 0.39}, "shares_at_the_fermi_level_percent": {"Sc 3d": 55, "Ga 4p": 21, "Ga 4s": 2, "Zn 3d": 2, "the rest": 20}, "states_at_the_fermi_level_per_eV_per_atom_of_its_element": {"Sc 3d": 0.76, "Zn 3d": 0.011, "Ga 4s": 0.02, "Ga 4p": 0.21}}, "structure": {"cell": {"a": 15.128, "b": 4.079, "c": 9.305, "beta": 127.6}, "sites": [["Sc", "2a", 0, 0, 0], ["Sc", "4i", 0.2956, 0, 0.2936], ["Zn", "2c", 0, 0, 0.5], ["Zn", "4i", 0.1469, 0, 0.4293], ["Zn", "4i", 0.3489, 0, 0.9842], ["Zn", "4i", 0.497, 0, 0.6763], ["Ga", "4i", 0.1417, 0, 0.8571], ["Ga", "4i", 0.3499, 0, 0.7248]], "relaxed_in": "r²SCAN", "starting_structure": "a guess, made by putting other elements into another crystal's structure, and relaxing or resizing it with learned potentials"}, "ground_state": {"method": "r²SCAN", "program": "our DFT code", "energy_above_hull_meV_per_atom": 7, "magnetic_order": "none"}, "notes_on_the_results": {"notes": ["Within 1.5 eV of the Fermi level the density of states, per eV and atom and averaged over about 0.1 eV, is highest (0.55) at −1.30 eV. Within 1.5 eV of the Fermi level it is lowest (0.26) at −0.30 eV."]}, "run_times": {"this_property": ["Our DFT code, r²SCAN single point with density of states (14 atoms, 10×10×10 k-mesh, 18×18×18 k-mesh for the density of states): 7.1 min on 16 vCPUs (AMD EPYC)."]}}